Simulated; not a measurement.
{"formula": "Ni4In", "space_group": "I4/m", "property": "optical response and colour of a metal", "method": {"name": "r²SCAN", "program": "dft", "known_error": "In our tests on 21 metals, its reflectance near 633 nm missed the measured one by 4 percentage points in the median, but by 19 to 28 in copper, TiN and AuAl₂, and in an earlier test by 38 in VN."}, "notes": ["The spectrum is that of independent particles, without local fields or spin–orbit coupling. The free electrons' damping isn't calculated, but taken as 0.1 eV. The transitions between bands are smeared by 0.1 eV, and their lifetimes, which would smooth peaks and dips, are left out.", "A reflectance is a flat surface's at normal incidence, and the colour is that of its mirror reflection in daylight. They and ε are means over polarisations. The film is free-standing and has that mean ε, and the sunlight is AM1.5G. The sphere is far smaller than the wavelength, and a value for a range is a mean over photon energy.", "These are the figures of the magnetic order that is given, and can change much with that order. The plasma energy and colour can be far off if the moments are false.", "The lowest plasmon is taken as the first energy at which ε₁ rises through zero with an ε₂ under 2, or under 5 if that zero is sharp. The strongest peak of energy loss can lie far higher. Over 8 eV ε₁ often grazes zero, so the plasmon can be many eV wide, and another zero could have counted. Its energy hasn't been tested against measurement."], "caution": "The crystal's structure or ground state is in some doubt; see the notes after the results.", "structure": {"cell": {"a": 5.774, "c": 3.678}, "sites": [["Ni", "8h", 0.1868, 0.4113, 0], ["In", "2a", 0, 0, 0]], "relaxed_in": "r²SCAN", "starting_structure": "a calculated one from the Alexandria database"}, "values": {"unscreened_plasma_energy_of_free_electrons_eV": 5.2, "polarisation_of_plasmon_and_onset": "none, as they are those of the mean ε", "lowest_plasmon_eV": 12.17, "interband_onset_eV": null, "reflectance_percent": {"450 nm": 57, "550 nm": 62, "633 nm": 65, "650 nm": 65}, "permittivity_at_633_nm": {"ε1": -9.8, "ε2": 18}, "interband_ε2": {"0.5 eV": 58, "0.75 eV": 51, "1 eV": 44, "1.25 eV": 31, "1.5 eV": 24, "2 eV": 17, "3 eV": 8.3, "5 eV": 9.2}, "plasmonic_quality_−ε1/ε2_at_633_nm": 0.55, "colour_CIELAB": {"L*": 83, "a*": 0, "b*": 5, "C*": 5}, "sunlight_absorbed_by_an_opaque_piece_percent": 33, "daylight_through_a_10_nm_film_percent": 27, "width_of_hyperbolic_range_eV": 0.0, "absorption_of_a_small_sphere_in_water_um2_per_um3": {"400 to 700 nm": 21, "700 to 1350 nm": 4.3}, "mean_interband_ε2_from_800_to_2500_nm": 40}, "ground_state": {"method": "r²SCAN", "program": "dft", "energy_above_hull_meV_per_atom": 86, "magnetic_order": "ferromagnetic"}, "notes_on_the_results": {"notes": ["The mean ε₁ first rises through zero at 3.82 eV, but with an ε₂ of 5.9 that is too damped to count as a plasmon. The lowest zero that is sharp, or has little loss, is the plasmon at 12.17 eV.", "Up to 8 eV, the mean ε₂ of the transitions between bands has a local peak of 9.2 at 5.0 eV. It is already over 1 at 0.3 eV, the lowest energy that is looked at, so no onset is given. A clear window, in which it stays under 1 just above the plasmon, is looked for only where the plasmon lies under 5 eV.", "Between 0.5 and 5 eV, a small sphere of it in water absorbs with its most prominent peak at 3.55 eV, where its cross-section for each volume is 54 μm² per μm³ and ε is −1.1 + 5.7i for the polarisation that absorbs most. The sphere's plasmon needs ε₁ near −3.5 and a small ε₂.", "From 3.73 eV to 3.89 eV, ε₁ is negative for one polarisation and positive for another. But to count as hyperbolic it has to be larger in size than ε₂ in both, and no such range is 0.05 eV wide. Within that stretch it comes nearest at 3.79 eV, where ε is −0.49 + 6.2i across c and 0.49 + 5.4i along c.", "The remaining notes are on the crystal's structure and ground state.", "DFT often gives a metal weak moments that the real one lacks, so this one's may not be real."]}, "run_times": {"this_property": ["r²SCAN single point with independent-particle optics (5 atoms, 1,440 k-points, 720-point k-mesh for the optics, 87 bands, k·p interpolation between the k-points, spin-polarised): 2.1 min on 4 vCPUs (AMD EPYC)."]}}